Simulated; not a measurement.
{"formula": "Sc4SnSbTe2", "space_group": "P2/m", "property": "plasma frequency and Fermi velocity", "method": {"name": "r²SCAN+rVV10", "program": "The DFT code and BoltzTraP2 26.3.1", "known_error": "In our tests on 28 metals, its plasma frequencies missed the measured ones by 13% in the median and were mostly too high, most of all in the magnets Fe and FeSn, at 1.7 and 2.6 times the measured."}, "notes": ["BoltzTraP2 interpolated the bands from 732 irreducible k-points. The sums over the Fermi surface are at 300 K, without spin–orbit coupling. The plasma frequency is Drude's, unscreened. All electrons are taken to have one mean free path λ, which isn't calculated. Correlations that make electrons heavier are left out."], "structure": {"cell": {"a": 7.183, "b": 4.14, "c": 7.214, "beta": 109.28}, "sites": [["Sc", "2m", 0.2514, 0, 0.7631], ["Sc", "2n", 0.2433, 0.5, 0.2371], ["Sn", "1a", 0, 0, 0], ["Sb", "1e", 0.5, 0.5, 0], ["Te", "1f", 0, 0.5, 0.5], ["Te", "1g", 0.5, 0, 0.5]], "relaxed_in": "r²SCAN+rVV10", "starting_structure": "a calculated one from the Alexandria database"}, "values": {"plasma_frequency_eV": 3.42, "rms_fermi_velocity_1e5_m_per_s": 6.16, "resistivity_times_mean_free_path_1e-16_ohm_m2": 26.1, "lowest_plasma_frequency_eV": 3.34, "highest_plasma_frequency_eV": 3.48, "resistivity_times_mean_free_path_along_best_axis_1e-16_ohm_m2": 25.4, "resistivity_times_mean_free_path_along_worst_axis_1e-16_ohm_m2": 27.1}, "ground_state": {"method": "r²SCAN+rVV10", "program": "dft", "energy_above_hull_meV_per_atom": 24, "magnetic_order": "none"}, "notes_on_the_results": {"notes": ["The plasma frequency is 3.48 eV along b, 3.43 at 4° from a and 3.34 at 4° from the normal to the ab plane, with a root mean square of 3.42. On their own k-mesh, these sums have 0.30 states per eV and atom at the Fermi level.", "The resistivity times λ is 25.4 × 10⁻¹⁶ Ω m² along b, 25.9 normal to the bc plane and 27.1 along c, with a harmonic mean of 26.1."]}, "run_times": {"this_property": ["r²SCAN+rVV10 single point with band energies, 5 runs (8 atoms, 240 k-points): from 12 s (bands at 288 k-points) to 20 s (bands at 732 k-points) on 16 vCPUs (AMD EPYC), summing to 71 s.", "BoltzTraP2, band interpolation and Boltzmann transport, 3 runs (8 atoms, 6 bands): from 3 s (113 irreducible k-points) to 5 s (732 irreducible k-points) on 4 vCPUs (AMD EPYC), summing to 11 s.", "Together these used 20 vCPU-minutes."]}}